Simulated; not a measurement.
{"formula": "BaSr7Nb8O24", "space_group": "Pm-3m", "property": "band gap", "method": {"name": "HSE06, without phonons or spin–orbit coupling", "program": "dft", "known_error": "In our tests HSE06 closed several narrow gaps, of up to 0.3 eV, and an optical one of 0.75 eV. A zero can also be false where the real crystal has a lower symmetry."}, "notes": ["The calculation keeps the crystal's symmetry, so it could miss a gap that needs orbitals or charges to order, or atoms to pair."], "values": {"band_gap_eV": 0.0}, "structure": {"cell": {"a": 8.092}, "sites": [["Ba", "1a", 0, 0, 0], ["Sr", "1b", 0.5, 0.5, 0.5], ["Sr", "3c", 0, 0.5, 0.5], ["Sr", "3d", 0.5, 0, 0], ["Nb", "8g", 0.2509, 0.2509, 0.2509], ["O", "12i", 0, 0.2529, 0.2529], ["O", "12j", 0.5, 0.2508, 0.2508]], "relaxed_in": "r²SCAN", "starting_structure": "a guess, made by putting other elements into another crystal's structure, and relaxing or resizing it with learned potentials"}, "ground_state": {"method": "r²SCAN", "program": "dft", "energy_above_hull_meV_per_atom": 3, "band_gap_eV": 0.0, "magnetic_order": "none"}, "run_times": {"this_property": ["HSE06 single point with band energies (40 atoms, 32 k-points, bands at 2 k-points): 50 s on 32 vCPUs (Intel Xeon).", "HSE06 single point (40 atoms, 32 k-points): 51 s on 16 vCPUs (Intel Xeon).", "Together these used 40 vCPU-minutes."]}}